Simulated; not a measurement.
{"formula": "Y2Mg3Pd2", "space_group": "C2/m", "property": "plasma frequency and Fermi velocity", "method": {"name": "r²SCAN", "program": "The DFT code and BoltzTraP2 26.3.1", "known_error": "In our tests on 28 metals, its plasma frequencies missed the measured ones by 13% in the median and were mostly too high, most of all in the magnets Fe and FeSn, at 1.7 and 2.6 times the measured."}, "notes": ["BoltzTraP2 interpolated the bands from 1016 irreducible k-points. The sums over the Fermi surface are at 300 K, without spin–orbit coupling. The plasma frequency is Drude's, unscreened. All electrons are taken to have one mean free path λ, which isn't calculated. Correlations that make electrons heavier are left out."], "structure": {"cell": {"a": 10.085, "b": 4.36, "c": 7.519, "beta": 112.45}, "sites": [["Y", "4i", 0.3586, 0, 0.2127], ["Mg", "2a", 0, 0, 0], ["Mg", "4i", 0.1352, 0, 0.4413], ["Pd", "4i", 0.3512, 0, 0.8043]], "relaxed_in": "r²SCAN", "starting_structure": "a calculated one from the Alexandria database"}, "values": {"plasma_frequency_eV": 3.87, "rms_fermi_velocity_1e5_m_per_s": 4.97, "resistivity_times_mean_free_path_1e-16_ohm_m2": 17.9, "lowest_plasma_frequency_eV": 2.85, "highest_plasma_frequency_eV": 4.95, "resistivity_times_mean_free_path_along_best_axis_1e-16_ohm_m2": 11.8, "resistivity_times_mean_free_path_along_worst_axis_1e-16_ohm_m2": 27.6}, "ground_state": {"method": "r²SCAN", "program": "dft", "energy_above_hull_meV_per_atom": 6, "magnetic_order": "none"}, "notes_on_the_results": {"notes": ["The plasma frequency is 4.95 eV along b, 3.52 at 15° from c and 2.85 at 15° from the normal to the bc plane, with a root mean square of 3.87. On their own k-mesh, these sums have 0.51 states per eV and atom at the Fermi level.", "The resistivity times λ is 11.8 × 10⁻¹⁶ Ω m² along b, 21.4 at 19° from c and 27.6 at 19° from the normal to the bc plane, with a harmonic mean of 17.9."]}, "run_times": {"this_property": ["r²SCAN single point with band energies, 5 runs (7 atoms, 288 k-points): from 7 s (bands at 396 k-points) to 15 s (bands at 1,016 k-points) on 16 vCPUs (AMD EPYC), summing to 54 s.", "BoltzTraP2, band interpolation and Boltzmann transport, 3 runs (7 atoms, 6 bands): from 4 s (137 irreducible k-points) to 8 s (1,016 irreducible k-points) on 4 vCPUs (AMD EPYC), summing to 17 s.", "Together these used 16 vCPU-minutes."]}}